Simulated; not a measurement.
{"formula": "PdB2O4", "space_group": "I-42d", "property": "point defect", "of": {"defect": "interstitial O"}, "method": {"name": "r²SCAN supercell at one k-point, searched from several starting structures in PBEsol, corrected for its size, and set against HSE06's band edges", "program": "VASP 6.6.1, with our DFT code for the band edges and the permittivity, and pydefect 0.10.1 for the correction"}, "notes": ["Charges from +2 to −2 were calculated, in a supercell of 126 atoms whose images lie 11.7 Å apart. There, at one mean-value k-point, away from Γ, VASP relaxed 23 defect structures with PBEsol, and then, with r²SCAN, the best at each charge that the defect held. A relaxation stops, often at its first step in the second functional, once it is predicted to gain under 4 meV more in the first or 8 meV in the second, and that gain is counted. One that runs out of steps may have up to 50 meV left. The size correction (after Kumagai and Oba) uses a static permittivity of 6.3 to 6.5 by axis.", "Each charge's spin was chosen at a k-point that splits degenerate levels, and in PBEsol unless another came close there, so a higher one may be the true one. Only its likeliest places were calculated, so a lower one may have been missed. Only the nearest neighbours are listed, so longer bonds may be left out.", "The remaining notes are on the crystal's structure and ground state.", "In our tests on compounds of Rh, Ir, Pd, Pt or Au with oxygen or a halogen, the gap in r²SCAN was typically 30 to 50% narrower than HSE06's, which may itself be too wide."], "caution": "Some of these results are doubtful; see the notes after them.", "structure": {"cell": {"a": 11.685, "c": 5.709}, "sites": [["Pd", "4a", 0, 0, 0], ["Pd", "8d", 0.4196, 0.25, 0.125], ["B", "8d", 0.9992, 0.25, 0.125], ["B", "16e", 0.1483, 0.6846, 0.4465], ["O", "8d", 0.2487, 0.25, 0.125], ["O", "8d", 0.5893, 0.25, 0.125], ["O", "16e", 0.0698, 0.6625, 0.248], ["O", "16e", 0.0736, 0.1872, 0.2913]], "relaxed_in": "r²SCAN", "starting_structure": "a measured one from the Crystallography Open Database"}, "values": {"stable_charges": null, "transition_levels": null, "formation_energy_with_fermi_level_at_valence_band_top_eV": null, "formation_energy_with_fermi_level_in_mid_gap_eV": null}, "ground_state": {"method": "r²SCAN", "program": "our DFT code", "energy_above_hull_meV_per_atom": 0, "magnetic_order": "none"}, "notes_on_the_results": {"notes": ["The band edges are HSE06's, by our DFT code, 2.9 eV apart. Aligned by the mean electrostatic potential, HSE06's valence-band top lies 1.04 eV below r²SCAN's, and its conduction-band bottom 0.71 eV above r²SCAN's, whose gap is 1.18 eV with the supercell's settings. Unless it is said below, a deep level stays put while those edges move, so its depth changes by that edge's shift.", "The defect's levels aren't settled, since at a charge of −2 a run didn't finish or didn't settle.", "The study goes on without counting those runs of the defect, so none of the numbers below is settled. As the Fermi level rises through the gap, the defect's charge goes from +1 to 0, then −1, then −2. (+1/0) lies 0.85 eV above the valence-band top and 2.07 eV below the conduction-band bottom. (0/−1) lies 1.80 eV above the valence-band top and 1.13 eV below the conduction-band bottom. (−1/−2) lies 2.75 eV above the valence-band top and 0.17 eV below the conduction-band bottom.", "At a charge of −2, with two unpaired electrons and 79% of the atoms' spin on one Pd and one O, it has 2 Pd at 1.87 to 2.08 Å, and one Pd atom has moved 1.6 Å towards it. At a charge of −1, with one unpaired electron and 90% of the atoms' spin on one O and one Pd, it has 1 Pd at 1.82 Å, and one Pd atom has moved 1.6 Å towards it. At a charge of 0, with four unpaired electrons and 75% of the atoms' spin on one Pd and one O, it has 2 Pd at 1.98 to 2.41 Å. At a charge of +1, with one unpaired electron and 59% of the atoms' spin on one O, it has 2 Pd at 2.04 Å and 1 O at 2.45 Å.", "Formation energy, not settled: 3.13 eV with the Fermi level in mid-gap (2.28 eV at the valence-band top and 1.83 eV at the conduction-band bottom), under the conditions of growth that favour the defect most, with a chemical potential, counted from the element at 0 K, of −1.10 eV for O, in equilibrium with O₂ gas at 1000 K and 1 bar. Under the conditions that favour it least, it costs 0.14 eV more.", "At a charge of −2 the defect can capture a hole from the valence-band top, which frees 2.75 eV. Its luminescence isn't settled, since its levels aren't, so these numbers are only for information. The atoms then move, by 2.1 amu^½ Å in mass-weighted distance, and give 0.56 eV to phonons, so the emission peaks at 2.19 eV. Of that relaxation, 0.13 eV is the correction for the cell's size, mostly for the ions' polarisation beyond it. The motion and its forces are only those within the cell. By the forces that set off that motion, the phonons' mean energy is 43 meV, and so the Huang–Rhys factor is 13. That makes the band 0.37 eV wide at half its height in the cold, and 0.44 eV at 300 K. The two states' parabolas cross 2.1 eV up, which is the classical barrier to capture without light. Any error in HSE06's gap passes into these energies.", "At a charge of −2 at least one starting structure didn't settle, or rearranged the whole cell, and is left out. That near the conduction-band bottom, and at so high a charge, (−1/−2) may not lie in the gap at all, given the error of the correction for the cell's size."], "on_the_method": {"known_error": "This sort of defect wasn't checked systematically, but donors' levels deeper than 0.1 eV were 0.4 eV from measured ones on average, and anion vacancies' 0.6 eV; formation energies were 0.5 eV off for Schottky and Frenkel pairs, nearly all in halides, and a like calculation of neutral oxygen vacancies was 0.8 eV off."}}, "run_times": {"this_property": ["Our DFT code, r²SCAN single point (42 atoms, 24 k-points): 22 s on 4 vCPUs (Intel Xeon).", "Our DFT code, HSE06 single point with band energies (42 atoms, 45 k-points, bands at 2 k-points): 4.4 min on 16 vCPUs (Intel Xeon).", "Our DFT code, r²SCAN single point with band energies (42 atoms, 45 k-points, bands at 4 k-points): 27 s on 4 vCPUs (Intel Xeon).", "Our DFT code, r²SCAN DFPT Γ-point phonons, permittivity and Born charges with their ground state (42 atoms, 81 k-points, further k-points of its own for the field's response): 5.7 min on 16 vCPUs (AMD EPYC).", "pydefect, finite-size charge corrections, 21 runs: 1 to 3 s each on 4 vCPUs, summing to 38 s.", "Its runs, timed or not, include those on the perfect crystal, and any on an element, but not those behind its hull of competing phases."]}}